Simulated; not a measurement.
{"formula": "BaAlGe", "space_group": "P6_3/mmc", "property": "relaxed structure and formation energy", "method": {"name": "r²SCAN", "program": "dft", "known_error": "On alloys and other crystals with few anions or none in our tests, it missed measured formation enthalpies by 0.05 eV per atom and volumes by 1.5% on average. Its competing phases and elements may have used any of our builds. Put on one zero, their energies agreed within 0.13 meV per atom in nine of ten, but about one magnetic run in fifty ended in another state."}, "notes": ["A learned potential took the relaxation's first steps, and DFT finished it. No distortion of lower symmetry was looked for, except any that an order of spins or orbitals brings, so the crystal may be unstable against one.", "The hull is built from a list of measured and predicted phases of these elements, in the same method. Most of those were relaxed by a learned potential and then loosely by DFT, which in a few left the potential's cell as it was.", "The states at the Fermi level are averaged over about 0.1 eV.", "A label such as Ba1 counts that element's sites, in the structure's order.", "The formation energy is relative to bcc Ba, fcc Al and diamond Ge."], "caution": "Some of these results are doubtful; see the notes after them.", "values": {"formation_energy_eV_per_atom": -0.574, "energy_above_hull_meV_per_atom": 0, "cohesive_energy_eV_per_atom": 3.74, "band_gap_eV": 0.0, "states_at_fermi_level_per_eV_per_atom": 0.46, "unenhanced_sommerfeld_coefficient_mJ_per_K2_per_mol_of_atoms": 1.09, "density_g_per_cm3": 4.61, "volume_Å3_per_atom": 28.44, "magnetic_order": "none", "dimensions_of_bonding": 3, "is_polar": false, "nearest_neighbours_Å": {"Al–Ge": 2.51, "Ba–Al": 3.59, "Ba–Ge": 3.59}, "neighbours": {"Ba1": "6 Ge at 3.59 Å, 6 Al at 3.65 Å and 6 Ba at 4.35 Å", "Ba2": "6 Al at 3.59 Å, 6 Ge at 3.65 Å and 6 Ba at 4.35 Å", "Al": "3 Ge at 2.51 Å and 6 Ba (3 at 3.59 and 3 at 3.65 Å)", "Ge": "3 Al at 2.51 Å and 6 Ba (3 at 3.59 and 3 at 3.65 Å)"}, "lowest_mixture_of_other_formulas": [{"formula": "Ba3Al2Ge4", "space_group": "C2/m", "share_of_atoms": 0.6, "formation_energy_eV_per_atom": -0.611, "structure_is_by_analogy": true}, {"formula": "Ba3Al2Ge2", "space_group": "Immm", "share_of_atoms": 0.233, "formation_energy_eV_per_atom": -0.586, "structure_is_from": "the Materials Project"}, {"formula": "BaAl4", "space_group": "I4/mmm", "share_of_atoms": 0.167, "formation_energy_eV_per_atom": -0.28, "structure_is_from": "the Materials Project"}], "energy_above_that_mixture_meV_per_atom": -24}, "measured": ["Measured on BaAlGe (P-6m2): band gap 0 eV (a metal, no gap)."], "structure": {"cell": {"a": 4.348, "c": 20.846}, "sites": [["Ba", "2a", 0, 0, 0], ["Ba", "2b", 0, 0, 0.25], ["Al", "4f", "1/3", "2/3", 0.1269], ["Ge", "4f", "1/3", "2/3", 0.6229]], "relaxed_in": "r²SCAN", "before_relaxation": {"source": "a calculated one from the Alexandria database", "space_group": "P6_3/mmc", "cell": {"a": 4.376, "c": 20.862}, "sites": [["Ba", "2a", 0, 0, 0], ["Ba", "2b", 0, 0, 0.25], ["Al", "4f", "1/3", "2/3", 0.1288], ["Ge", "4f", "1/3", "2/3", 0.6209]]}}, "notes_on_the_results": {"notes": ["Another structure of this formula, one from the Materials Project in space group P-6m2, lies 2 meV per atom above the crystal, which counts as a tie, and has nearly the same volume.", "The relaxed crystal is itself among the listed phases, one built by analogy with a form of BaGaGe.", "No lower state came from starting with parallel or opposed spins."]}, "run_times": {"relaxation_and_ground_state": ["The learned potential PET-MAD, first guess at the structure, which DFT may not use (12 atoms): 14 s on 4 vCPUs (AMD EPYC).", "r²SCAN single point, 7 runs (12 atoms): from 8 s (128 k-points, light settings) to 37 s (128 k-points, spin-polarised, light settings) on 4 vCPUs (AMD EPYC), summing to 2.3 min.", "r²SCAN single point, 2 runs (24 atoms, 64 k-points, spin-polarised, light settings): 16 to 34 s each on 16 vCPUs (AMD EPYC).", "r²SCAN relaxation (12 atoms, 162 k-points, 5 steps): 11 s on 16 vCPUs (AMD EPYC).", "r²SCAN single point with band energies (12 atoms, 162 k-points, bands at 90 k-points): 8 s on 16 vCPUs (AMD EPYC).", "Together these used 28 vCPU-minutes."]}}